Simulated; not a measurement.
{"formula": "PtTe", "space_group": "R-3m", "property": "electric field gradients and quadrupole couplings", "method": {"name": "r²SCAN+rVV10", "program": "dft", "known_error": "In our tests on 74 crystals, 83 quadrupole couplings of various elements lay typically 10% from the measured ones, and within 25% four times in five, though small ones can be far off."}, "notes": ["The gradients are for atoms at rest. Vzz is the tensor's principal value of largest size.", "Spin–orbit coupling is left out, which can move the gradients at and beside Pt and Te. In our tests it moved some heavy elements' by next to nothing, and Bi's in Bi₂Se₃ by over half."], "caution": "The crystal's structure or ground state is in some doubt; see the notes after the results.", "values": {"sites": {"Pt": {"Vzz_1e21_V_per_m2": null}, "Te": {"Vzz_1e21_V_per_m2": -10.0, "asymmetry": 0.0, "Vzz_axis": "along c"}}}, "structure": {"cell": {"a": 3.964, "c": 20.212}, "sites": [["Pt", "6c", 0, 0, 0.1301], ["Te", "6c", 0, 0, 0.4024]], "relaxed_in": "r²SCAN+rVV10", "starting_structure": "a measured one from the Crystallography Open Database"}, "ground_state": {"method": "r²SCAN+rVV10", "program": "dft", "energy_above_hull_meV_per_atom": 0, "magnetic_order": "none"}, "notes_on_the_results": {"notes": ["In 10²¹ V/m², Vzz comes out as +2.94 (asymmetry 0.00) at Pt. That isn't given as a value, since it's what is left of large parts that cancel, on which our codes have disagreed.", "By Löwdin's projections, Te's p orbital along the axis of Vzz holds 1.41 electrons, and the two across it 1.32 each on average. These counts move charge from anions to cations, so they compare only between sites with like neighbours, and to about 0.03 electron. So small an imbalance says little about the gradient.", "The remaining notes are on the crystal's structure and ground state.", "Learned potentials relaxed some other structures of this formula and put them higher, and DFT didn't calculate them, so one may still be lower."]}, "run_times": {"this_property": ["r²SCAN+rVV10 single point with electric field gradients, 2 runs (4 atoms): 5 s (4,624 k-points) and 23 s (10,976 k-points) on 16 vCPUs (AMD EPYC).", "r²SCAN+rVV10 single point (4 atoms, 2,704 k-points): 16 s on 4 vCPUs (AMD EPYC).", "Together these used 8.5 vCPU-minutes."]}}